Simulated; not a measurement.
{"reaction": "SiCl3(acac) → SiCl2(acac) + Cl", "what": "Loss of Cl from (acetylacetonato)trichlorosilane as a radical, in the gas", "ligands": {"acac": "acetylacetonato"}, "about": "Each species is calculated as one uncharged molecule in vacuum, in its lowest form found, whatever its form in a real solid, liquid or vapour. Molecules are chosen to fill series, and some have never been made.", "series": ["Loss of Cl from MCl3(acac) as a radical, in the gas", "Loss of X from Si(acac)X3 as a radical, in the gas", "Loss of Cl from SiCl3Z as a radical, in the gas"], "method": {"program": "The DFT code, in Gaussian basis sets, with all electrons and scalar relativity (X2C).", "structures": "Shapes, conformers and spins were searched with the learned potential OrbMol-v2. The lowest few of each spin were then relaxed in PBE0-D3(BJ), which also gave the harmonic vibrations. That used x2c-TZVPPall on C and H, and the energies' basis on other atoms.", "energies": "Single points on those structures, each with a search for lower electronic states, in x2c-TZVPPall (quadruple zeta from K on) with added diffuse functions, and with no counterpoise correction. Open shells are unrestricted, and so is a singlet where that lowers it. Each species has the spin that is lowest in ωB97M-V, which is the main method. ωB97M(2) is a double hybrid.", "CCSD(T)": "On restricted Hartree–Fock orbitals, in x2c-TZVPPall, plus MP2's change on going to x2c-QZVPPall with added diffuse functions. Hf to Hg instead have cc-pwCVTZ-PP and cc-pwCVQZ-PP, with core potentials. The valence is correlated, with any shells just under it, and the rest is frozen. It isn't extrapolated to a complete basis.", "thermal_terms": "An ideal gas at 1 bar, of rigid rotors with PBE0-D3(BJ)'s unscaled harmonic vibrations. The entropy of modes under about 100 cm⁻¹ is damped by Grimme's formula. Only one conformer counts, so entropies and free energies of floppy molecules are rough. All the methods share these terms, and the spin–orbit shift.", "charges_and_bond_orders": "Intrinsic charges and spin populations come from the DFT code's own form of intrinsic atomic orbitals, and bond orders are Wiberg–Mayer indices in similar orbitals.", "spin_orbit_coupling": "Only degenerate radicals' first-order lowering is counted, from their PBE0 orbitals, or for a free atom from the DFT code's built-in PBE atom."}, "check_against_measurements": "On 36 measured main-group bond enthalpies (nearly all to H, halogens or alkyls, and none of them to Ga or In), ωB97M-V is off by a mean of 10 kJ/mol (3.1%), and passes the marks that were set beforehand. Its changes between like molecules are 18% off, and 40 of the 40 clear ones have the right sign. The other methods' mean errors are PBE0-D3(BJ) 4.7% on 39, r²SCAN-D4 5.4% on 39, ωB97M(2) 3.3%, CCSD(T) 3.3% on 38. Cases that the two ωB97M functionals were probably fitted to don't count for those.", "check_of_the_search": "Of 139 random reactions that were searched again, with 2.5 times the effort and other random starts, 0 of 263 species and 2 of 32 saddles came out over 4 kJ/mol lower. The largest fall in a barrier was 41 kJ/mol (13%). The reaction enthalpies moved by a mean of 0.1 kJ/mol (0.04%). That leaves out 1 whose repeat hadn't ended.", "products_less_reactants": {"enthalpy_at_298_K_kJ_per_mol": {"ωB97M-V": 286.5, "PBE0-D3(BJ)": 276.6, "r²SCAN-D4": 275.7, "ωB97M(2)": 284.7, "CCSD(T)": 267.5}, "agreement": "The 5 values agree on its sign. They span 19 kJ/mol, or 7% of ωB97M-V's.", "its_parts_kJ_per_mol": {"ωB97M-V electronic energy": 296.1, "spin–orbit shift": -3.7, "PBE0-D3(BJ) zero-point energy": -7.6, "heating to 298 K": 1.7}, "PBE0-D3(BJ)_entropy_at_298_K_J_per_mol_K": 131, "ωB97M-V_Gibbs_energy_at_1_bar_kJ_per_mol": {"298 K": 248, "500 K": 219, "700 K": 191}, "D3(BJ)_dispersion's_part_of_PBE0's_value_kJ_per_mol": 10.4}, "the_broken_bond_in_PBE0-D3(BJ)": {"ligand": "Cl", "distances_Å": {"Si–Cl": 2.116}, "bond_order": 0.76, "relaxed_force_constant_N_per_m": 197, "ligand's_intrinsic_charge_e": -0.39, "ligand's_Bader_charge_e": -0.76, "electronic_energy_to_part_the_unrelaxed_fragments_kJ_per_mol": 446, "their_relaxation_afterwards_kJ_per_mol": {"the rest": -160, "the ligand": 0}}, "ceilings_on_the_rate": {"method": "A rough ceiling, as no path was searched: the equilibrium constant, times the rate at which the two products would rejoin if every collision of hard spheres 5 Å across did so, and at most kT/h. A barrier to rejoining, a change of spin or the need to line up makes the real rate lower, perhaps by powers of ten. It's the forward rate alone, in the high-pressure limit, so a small molecule at a reactor's pressure can be far slower, and a surface far faster. The rates aren't checked against measurements, and an error of 10 kJ/mol changes one 8-fold at 300 °C. The methods share their entropies, whose error can be tenfold too, and isn't in the spread.", "200 °C": {"log10_of_the_rate_per_s": {"ωB97M-V": -14.8, "PBE0-D3(BJ)": -13.7, "r²SCAN-D4": -13.6, "ωB97M(2)": -14.6, "CCSD(T)": -12.7}, "spread_across_methods_in_powers_of_ten": 2.1, "in_ωB97M-V": {"set_by": "the products' parting", "ΔH_kJ_per_mol": 287, "log10_of_the_prefactor_of_exp(−ΔH/RT)_per_s": 16.8}}, "300 °C": {"log10_of_the_rate_per_s": {"ωB97M-V": -9.3, "PBE0-D3(BJ)": -8.3, "r²SCAN-D4": -8.3, "ωB97M(2)": -9.1, "CCSD(T)": -7.5}, "spread_across_methods_in_powers_of_ten": 1.7, "in_ωB97M-V": {"set_by": "the products' parting", "ΔH_kJ_per_mol": 287, "log10_of_the_prefactor_of_exp(−ΔH/RT)_per_s": 16.9}}, "400 °C": {"log10_of_the_rate_per_s": {"ωB97M-V": -5.4, "PBE0-D3(BJ)": -4.6, "r²SCAN-D4": -4.5, "ωB97M(2)": -5.2, "CCSD(T)": -3.9}, "spread_across_methods_in_powers_of_ten": 1.5, "in_ωB97M-V": {"set_by": "the products' parting", "ΔH_kJ_per_mol": 287, "log10_of_the_prefactor_of_exp(−ΔH/RT)_per_s": 16.9}}}, "species": [{"species": "SiCl3(acac)", "name": "(acetylacetonato)trichlorosilane", "formula": "C5H7Cl3O2Si", "spin": "singlet", "starts_relaxed": {"by the learned potential": 24, "by DFT, until clearly higher": 1}, "in_PBE0-D3(BJ)": {"bonds_to_the_centre": [{"ligand": "Cl", "count": 1, "distances_Å": {"Si–Cl": 2.116}, "bond_order": 0.76, "relaxed_force_constant_N_per_m": 197, "ligand's_intrinsic_charge_e": -0.39}, {"ligand": "Cl", "count": 2, "distances_Å": {"Si–Cl": 2.064}, "bond_order": 0.85, "relaxed_force_constant_N_per_m": 238, "ligand's_intrinsic_charge_e": -0.33}, {"ligand": "acac", "count": 1, "binds": "by 2 of its 2 possible donor atoms", "distances_Å": {"Si–O": [1.719, 1.869]}, "sum_of_those_bonds'_orders": 1.02, "ligand's_intrinsic_charge_e": -0.27}], "angles_degrees": {"Cl–Si–Cl": [95, 122], "Cl–Si–O": [85, 86, 89, 117, 120, 178], "O–Si–O": [89]}, "centre's_charge_e": {"intrinsic": 1.32, "Bader": 3.08}, "dipole_moment_D": 8.14, "highest_filled_level_eV": -7.68, "orbital_gap_eV": 5.03, "zero_point_energy_kJ_per_mol": 314.2, "entropy_at_298_K_J_per_mol_K": 482, "strongest_harmonic_infrared_bands_[cm⁻¹,km/mol]": [[474, 108], [527, 176], [599, 216], [1597, 645], [1665, 456]], "atoms_Å": "Si 0.000 0.000 0.000; Cl 2.107 -0.184 0.057; Cl -0.083 0.494 -2.002; Cl -0.104 1.430 1.498; C -0.684 -3.632 1.571; C -1.097 -2.306 1.053; O -0.133 -1.645 0.481; C -2.379 -1.832 1.150; C -2.722 -0.622 0.528; C -4.123 -0.128 0.503; O -1.866 0.103 -0.050; H -1.513 -4.165 2.030; H -0.272 -4.223 0.750; H 0.120 -3.496 2.297; H -3.137 -2.426 1.635; H -4.377 0.193 -0.507; H -4.831 -0.876 0.853; H -4.185 0.755 1.146"}}, {"species": "SiCl2(acac)", "name": "(acetylacetonato)dichlorosilicon", "formula": "C5H7Cl2O2Si", "spin": "doublet", "⟨S²⟩_in_ωB97M-V": 0.778, "starts_relaxed": {"by the learned potential": 24, "by DFT, until clearly higher": 1}, "in_PBE0-D3(BJ)": {"bonds_to_the_centre": [{"ligand": "Cl", "count": 1, "distances_Å": {"Si–Cl": 2.015}, "bond_order": 0.93, "relaxed_force_constant_N_per_m": 299, "ligand's_intrinsic_charge_e": -0.29}, {"ligand": "Cl", "count": 1, "distances_Å": {"Si–Cl": 2.026}, "bond_order": 0.91, "relaxed_force_constant_N_per_m": 297, "ligand's_intrinsic_charge_e": -0.31}, {"ligand": "acac", "count": 1, "binds": "by 2 of its 2 possible donor atoms", "distances_Å": {"Si–O": [1.628, 1.628]}, "sum_of_those_bonds'_orders": 1.49, "ligand's_intrinsic_charge_e": -0.92}], "angles_degrees": {"Cl–Si–Cl": [109], "Cl–Si–O": [110], "O–Si–O": [108]}, "centre's_charge_e": {"intrinsic": 1.52, "Bader": 3.14}, "centre's_intrinsic_spin_population": 0.0, "dipole_moment_D": 2.45, "highest_filled_level_eV": -4.68, "orbital_gap_eV": 3.32, "zero_point_energy_kJ_per_mol": 306.6, "entropy_at_298_K_J_per_mol_K": 448, "strongest_harmonic_infrared_bands_[cm⁻¹,km/mol]": [[624, 132], [642, 149], [1053, 255], [1324, 260], [1421, 197]], "atoms_Å": "Si 0.000 0.000 0.000; Cl -1.060 -0.440 -1.656; Cl -0.577 -1.241 1.494; C 0.325 3.621 1.454; C 0.778 2.340 0.876; O -0.259 1.550 0.427; C 2.087 1.918 0.754; C 2.507 0.726 0.198; C 3.905 0.276 0.052; O 1.590 -0.177 -0.300; H -0.247 4.198 0.720; H 1.175 4.219 1.779; H -0.334 3.453 2.312; H 2.855 2.584 1.124; H 4.148 0.093 -1.000; H 4.593 1.026 0.441; H 4.073 -0.664 0.587"}}, {"species": "Cl", "name": "chlorine atom", "formula": "Cl", "smiles": "[Cl]", "spin": "doublet", "⟨S²⟩_in_ωB97M-V": 0.752}], "run_times": ["search over shapes, conformers and spins, with the learned potential OrbMol-v2, 2 runs (17 to 18 atoms): 73 to 95 s each on 4 vCPUs (AMD EPYC).", "PBE0-D3(BJ) relaxations and vibrations, in the DFT code, 2 runs (17 to 18 atoms): 255 to 331 s each on 8 vCPUs (AMD EPYC, Intel Xeon).", "single points in four functionals, with PBE0's charges and bond orders, in the DFT code, 2 runs (17 to 18 atoms): 96 to 133 s each on 8 vCPUs (AMD EPYC).", "PBE0-D3(BJ) relaxations and vibrations, in the DFT code (1 atoms): 5 s on 4 vCPUs (Intel Xeon).", "single points in four functionals, with PBE0's charges and bond orders, in the DFT code (1 atoms): 7 s on 4 vCPUs (Intel Xeon).", "CCSD(T) in a triple-zeta basis, and MP2 in a quadruple-zeta one, in the DFT code (18 atoms): 482 s on 32 vCPUs (AMD EPYC).", "CCSD(T) in a triple-zeta basis, and MP2 in a quadruple-zeta one, in the DFT code (17 atoms): 43 s on one H200.", "CCSD(T) in a triple-zeta basis, and MP2 in a quadruple-zeta one, in the DFT code (1 atoms): 4 s on 4 vCPUs (AMD EPYC).", "PBE0-D3(BJ) single points of the two unrelaxed fragments, in the DFT code (17 atoms): 17 s on 8 vCPUs (AMD EPYC)."]}